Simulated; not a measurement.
{"formula": "NiRhIrPt", "space_group": "P4mm", "property": "electric field gradients and quadrupole couplings", "method": {"name": "r²SCAN", "program": "our DFT code", "known_error": "These runs use our DFT code's usual PAW data, as the ground state did."}, "notes": ["The gradients are for atoms at rest. Vzz is the tensor's principal value of largest size. A coupling is the size of eQVzz/h, for the isotope's tabulated quadrupole moment Q (Stone, IAEA, INDC(NDS)-0833, 2021).", "Spin–orbit coupling is left out, which can move the gradients at and beside Ir and Pt. In our tests it moved some heavy elements' by next to nothing, and Bi's in Bi₂Se₃ by over half.", "We haven't compared a gradient at Pt with measurement, so the known error doesn't cover it.", "The gradients are those of the magnetic state, whose order, uneven filling of the orbitals or slight distortion can give a site a gradient or an asymmetry that the structure's symmetry forbids. Where it makes a site's atoms differ, the largest is given. An NQR line leaves out the hyperfine field of that order, which would split it.", "The remaining notes are on the crystal's structure and ground state.", "r²SCAN can give a metal moments that are too large, or that the real one lacks, and can choose the wrong order."], "caution": "Some of these results are doubtful; see the notes after them.", "structure": {"cell": {"a": 2.703, "c": 7.383}, "sites": [["Ni", "1a", 0, 0, 0], ["Rh", "1a", 0, 0, 0.4841], ["Ir", "1b", 0.5, 0.5, 0.2329], ["Pt", "1b", 0.5, 0.5, 0.7564]], "relaxed_in": "r²SCAN", "starting_structure": "a calculated one from the Alexandria database"}, "values": {"sites": {"Ni": {"Vzz_1e21_V_per_m2": 2.49, "asymmetry": 0.0, "isotope": "61Ni", "quadrupole_coupling_size_MHz": 9.76, "highest_NQR_line_MHz": 4.88}, "Rh": {"Vzz_1e21_V_per_m2": -0.9, "asymmetry": 0.0}, "Ir": {"Vzz_1e21_V_per_m2": 2.93, "asymmetry": 0.0, "Vzz_axis": "along c", "isotope": "191Ir", "quadrupole_coupling_size_MHz": 57.8, "highest_NQR_line_MHz": 28.9}, "Pt": {"Vzz_1e21_V_per_m2": 5.26, "asymmetry": 0.0}}}, "ground_state": {"method": "r²SCAN", "program": "our DFT code", "energy_above_hull_meV_per_atom": 35, "magnetic_order": "antiferromagnetic", "kind_of_order_is_decided_in_this_method": false}, "notes_on_the_results": {"notes": ["By Löwdin's projections in our DFT code, Ir's d orbitals hold 7.88 electrons, and dxy + dx²−y² − (dxz + dyz)/2 − dz² is −0.06, with z along the axis of Vzz. These counts move charge from anions to cations, so they compare only between sites with like neighbours, and to about 0.03 electron. A positive imbalance makes Vzz more positive, but uneven p orbitals, which aren't counted, often outweigh it.", "The gradient at Pt is what is left of large parts that cancel.", "The gradient at Ir is less sure than the known error says.", "The gradient at Ni is less sure than the known error says. In our repeats of gradients over 0.3 × 10²¹ V/m² that passed our other checks, our DFT code's and VASP's sizes differed by over a quarter at 17 of 48 sites of Ni, against 4% of the sites of most other elements.", "At Ni, Rh and Pt, a coarser mesh of k-points may change the gradient by up to a quarter, or by 0.04 × 10²¹ V/m² where it is small.", "The remaining notes are on the crystal's structure and ground state.", "The magnetic order is undecided, since the lowest states are too close to rank with confidence."]}, "run_times": {"this_property": ["Our DFT code, r²SCAN single point with electric field gradients (8 atoms, 3,584 k-points, spin-polarised): 2.5 min on 16 vCPUs (Intel Xeon).", "Our DFT code, r²SCAN single point with electric field gradients on a coarser k-mesh as a check (8 atoms, 1,728 k-points, spin-polarised): 3.2 min on 4 vCPUs (Intel Xeon).", "Our DFT code, r²SCAN single point (8 atoms, 1,944 k-points, spin-polarised): 52 s on 16 vCPUs (AMD EPYC).", "Together these used 67 vCPU-minutes."]}}